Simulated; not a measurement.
{"formula": "Ca3WO6", "space_group": "C2/m", "property": "effective masses", "method": {"name": "r²SCAN without spin–orbit coupling or phonons, as the bare bands' conductivity masses, averaged over each edge's carriers at 300 K", "program": "The DFT code and BoltzTraP2 26.3.1", "known_error": "We have no test on bands as narrow as its holes', whose masses depend strongly on the functional, and whose real carriers often hop as small polarons, while in our tests the electrons' masses of 12 semiconductors were 8% off HSE06's."}, "notes": ["A carrier's mass is the harmonic mean over directions.", "The distance to the next band is the least at one k-point, among the states within 0.1 eV of the edge.", "Spin–orbit coupling on its heavy atoms can change the masses markedly.", "Coordinates of k are in the reciprocal axes of the conventional cell.", "The remaining notes are on the crystal's structure and ground state.", "In a wide-gap oxide of Ti, V, Nb, Ta, Mo or W, the gap in r²SCAN is typically 0 to 15% below the measured edge of absorption, by our tests."], "caution": "The crystal's structure or ground state is in some doubt; see the notes after the results.", "values": {"electron_mass_mₑ": 1.4, "electron_masses_by_direction_mₑ": {"along b": 0.74, "at 5° from c": 1.4, "at 5° from the normal to the bc plane": 8.3}, "electron_density_of_states_mass_mₑ": 2.0, "effective_density_of_conduction_states_at_300_K_per_cm3": 7.1e+19, "conduction_bottom_at": "zone-boundary point k = (1, 0, 0)", "distance_to_the_next_conduction_band_eV": 0.3, "hole_mass_mₑ": 7.0, "hole_masses_by_direction_mₑ": {"at 23° from the normal to the ab plane": 5.8, "at 3° from [10−1]": 6.8, "along b": 9.2}, "hole_density_of_states_mass_mₑ": 17, "effective_density_of_valence_states_at_300_K_per_cm3": 1.7e+21, "valence_top_at": "near k = (0.67, 0.25, 0)", "distance_to_the_next_valence_band_eV": 0.01}, "structure": {"cell": {"a": 9.716, "b": 5.713, "c": 5.663, "beta": 123.69}, "sites": [["Ca", "2a", 0, 0, 0], ["Ca", "4i", 0.2467, 0, 0.7169], ["W", "2d", 0, 0.5, 0.5], ["O", "4i", 0.2813, 0, 0.1568], ["O", "8j", 0.0703, 0.2652, 0.3455]], "relaxed_in": "r²SCAN", "starting_structure": "a calculated one from the Alexandria database"}, "ground_state": {"method": "r²SCAN", "program": "dft", "energy_above_hull_meV_per_atom": 44, "magnetic_order": "none"}, "notes_on_the_results": {"notes": ["The remaining notes are on the crystal's structure and ground state.", "The crystal lies 44 meV per atom above another structure of this formula, one from the Materials Project in space group R-3.", "Another structure of this formula, a measured one (COD 1563081) in space group P2_1/c, lies 35 meV per atom below the crystal."]}, "run_times": {"this_property": ["r²SCAN single point with band energies, 2 runs (10 atoms, 4×4×4 k-mesh): 9 s (bands at 1 k-point) and 16 s (bands at 114 k-points) on 4 vCPUs (AMD EPYC).", "r²SCAN single point with band energies, 4 runs (10 atoms, 4×4×4 k-mesh): from 10 s (bands at 258 k-points) to 13 s (bands at 320 k-points) on 16 vCPUs (AMD EPYC), summing to 49 s.", "BoltzTraP2, band interpolation and Boltzmann transport (10 atoms, 7 bands, 628 irreducible k-points): 13 s on 4 vCPUs (AMD EPYC).", "Together these used 16 vCPU-minutes."]}}